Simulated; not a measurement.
{"formula": "Y4PdGe3", "space_group": "Pmm2", "property": "relaxed structure and formation energy", "method": {"name": "r²SCAN", "program": "dft", "known_error": "On alloys and other crystals with few anions or none in our tests, it missed measured formation enthalpies by 0.05 eV per atom and volumes by 1.5% on average. Its competing phases and elements may have used any of our builds. Put on one zero, their energies agreed within 0.13 meV per atom in nine of ten, but about one magnetic run in fifty ended in another state."}, "notes": ["A learned potential took the relaxation's first steps, and DFT finished it. No distortion of lower symmetry was looked for, except any that an order of spins or orbitals brings, so the crystal may be unstable against one.", "The hull is built from a list of measured and predicted phases of these elements, in the same method. Most of those were relaxed by a learned potential and then loosely by DFT, which in a few left the potential's cell as it was.", "In our tests the cohesive energies of 22 transition metals missed by 0.4 eV per atom on average, and a compound carries its elements' errors in proportion.", "The states at the Fermi level are averaged over about 0.1 eV.", "A label such as Y1 counts that element's sites, in the structure's order.", "The formation energy is relative to hcp Y (ferromagnetic in r²SCAN, unlike the real metal; the moments lower that metal by about 40 meV per Y atom), fcc Pd (ferromagnetic in r²SCAN, unlike the real metal; the moments lower that metal by about 10 meV per Pd atom) and diamond Ge.", "Our list of phases has no other structure of this formula, so none was compared."], "structure": {"cell": {"a": 4.062, "b": 4.169, "c": 10.841}, "sites": [["Y", "1a", 0, 0, 0], ["Y", "1b", 0, 0.5, 0.4973], ["Y", "1c", 0.5, 0, 0.7211], ["Y", "1d", 0.5, 0.5, 0.225], ["Pd", "1a", 0, 0, 0.2778], ["Ge", "1b", 0, 0.5, 0.7752], ["Ge", "1c", 0.5, 0, 0.4454], ["Ge", "1d", 0.5, 0.5, 0.9414]], "relaxed_in": "r²SCAN", "before_relaxation": {"source": "a calculated one from the Alexandria database", "space_group": "Pmm2", "cell": {"a": 4.093, "b": 4.161, "c": 10.884}, "sites": [["Y", "1a", 0, 0, 0], ["Y", "1b", 0, 0.5, 0.4971], ["Y", "1c", 0.5, 0, 0.7201], ["Y", "1d", 0.5, 0.5, 0.2239], ["Pd", "1a", 0, 0, 0.2782], ["Ge", "1b", 0, 0.5, 0.7742], ["Ge", "1c", 0.5, 0, 0.445], ["Ge", "1d", 0.5, 0.5, 0.9414]]}}, "values": {"formation_energy_eV_per_atom": -0.948, "energy_above_hull_meV_per_atom": 70, "cohesive_energy_eV_per_atom": 4.98, "band_gap_eV": 0.0, "states_at_fermi_level_per_eV_per_atom": 0.64, "unenhanced_sommerfeld_coefficient_mJ_per_K2_per_mol_of_atoms": 1.52, "density_g_per_cm3": 6.15, "volume_Å3_per_atom": 22.94, "magnetic_order": "none", "dimensions_of_bonding": 3, "is_polar": true, "nearest_neighbours_Å": {"Ge–Ge": 2.71, "Pd–Ge": 2.72, "Y–Ge": 2.96, "Y–Pd": 2.97}, "neighbours": {"Y1": "6 Ge (4 at 2.98 and 2 at 3.21 Å), 1 Pd at 3.01 Å and 6 Y (2 at 3.64 and 4 at 3.80 Å)", "Y2": "5 Ge (4 at 2.96 and 1 at 3.01 Å), 2 Pd at 3.16 Å and 2 Y at 3.58 Å", "Y3": "7 Ge (4 at 2.97, 1 at 2.99 and 2 at 3.17 Å) and 2 Y at 3.64 Å", "Y4": "4 Pd at 2.97 Å, 3 Ge (1 at 3.08 and 2 at 3.17 Å) and 6 Y (2 at 3.58 and 4 at 3.80 Å)", "Pd": "2 Ge at 2.72 Å and 7 Y (4 at 2.97, 1 at 3.01 and 2 at 3.16 Å)", "Ge1 and Ge3": "2 Ge at 2.71 Å and 7 Y at 2.97 to 3.21 Å", "Ge2": "2 Pd at 2.72 Å and 7 Y (4 at 2.96, 1 at 2.99 and 2 at 3.17 Å)"}, "lowest_mixture_of_other_formulas": [{"formula": "Y4Ge3", "space_group": "I-43d", "share_of_atoms": 0.656, "formation_energy_eV_per_atom": -1.013, "structure_is_by_analogy": true}, {"formula": "YPdGe", "space_group": "Pmmn", "share_of_atoms": 0.281, "formation_energy_eV_per_atom": -1.053, "structure_is_by_analogy": true}, {"formula": "YPd", "space_group": "Cmcm", "share_of_atoms": 0.062, "formation_energy_eV_per_atom": -0.921, "structure_is_from": "the Materials Project"}], "energy_above_that_mixture_meV_per_atom": 70}, "notes_on_the_results": {"notes": ["No lower state came from starting with parallel or opposed spins."]}, "run_times": {"relaxation_and_ground_state": ["The learned potential PET-MAD, first guess at the structure, which DFT may not use (8 atoms): 18 s on 4 vCPUs (AMD EPYC).", "r²SCAN single point, 10 runs (8 atoms): from 11 s (196 k-points, light settings) to 37 s (196 k-points, spin-polarised, light settings) on 4 vCPUs (AMD EPYC), summing to 4.5 min.", "r²SCAN single point, 2 runs (16 atoms, 108 k-points, spin-polarised, light settings): 25 to 30 s each on 16 vCPUs (AMD EPYC).", "r²SCAN relaxation (8 atoms, 200 k-points, 5 steps): 11 s on 16 vCPUs (AMD EPYC).", "r²SCAN single point with band energies (8 atoms, 240 k-points, bands at 240 k-points): 13 s on 16 vCPUs (AMD EPYC).", "Together these used 40 vCPU-minutes."]}}